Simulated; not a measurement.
{"formula": "Sc4Nb2Si3C3", "space_group": "C2/c", "property": "relaxed structure and formation energy", "method": {"name": "r²SCAN", "program": "dft", "known_error": "On alloys and other crystals with few anions or none in our tests, it missed measured formation enthalpies by 0.05 eV per atom and volumes by 1.5% on average. Its competing phases and elements may have used any of our builds. Put on one zero, their energies agreed within 0.13 meV per atom in nine of ten, but about one magnetic run in fifty ended in another state."}, "notes": ["A learned potential took the relaxation's first steps, and DFT finished it. No distortion of lower symmetry was looked for, except any that an order of spins or orbitals brings, so the crystal may be unstable against one.", "The hull is built from a list of measured and predicted phases of these elements, in the same method. Most of those were relaxed by a learned potential and then loosely by DFT, which in a few left the potential's cell as it was.", "In our tests the cohesive energies of 22 transition metals missed by 0.4 eV per atom on average, and a compound carries its elements' errors in proportion.", "The states at the Fermi level are averaged over about 0.1 eV.", "A label such as Sc1 counts that element's sites, in the structure's order.", "The formation energy is relative to hcp Sc (ferromagnetic in r²SCAN, unlike the real metal; the moments lower that metal by about 40 meV per Sc atom), bcc Nb, diamond Si and graphite.", "Our list of phases has no other structure of this formula, so none was compared."], "values": {"formation_energy_eV_per_atom": -0.731, "energy_above_hull_meV_per_atom": 72, "cohesive_energy_eV_per_atom": 6.22, "band_gap_eV": 0.0, "states_at_fermi_level_per_eV_per_atom": 0.39, "unenhanced_sommerfeld_coefficient_mJ_per_K2_per_mol_of_atoms": 0.92, "density_g_per_cm3": 4.36, "volume_Å3_per_atom": 15.43, "magnetic_order": "none", "dimensions_of_bonding": 3, "is_polar": false, "nearest_neighbours_Å": {"Nb–C": 2.13, "Sc–C": 2.3, "Si–Si": 2.56}, "neighbours": {"Sc1 and Sc2": "3 C at 2.30 to 2.32 Å, 3 Si at 2.91 to 2.97 Å, 4 Nb at 3.05 to 3.35 Å and 5 Sc at 3.19 to 3.35 Å", "Nb": "3 C (1 at 2.13, 1 at 2.14 and 1 at 2.15 Å), 3 Si (1 at 2.70, 1 at 2.71 and 1 at 2.72 Å), 1 Nb at 2.91 Å and 8 Sc at 3.05 to 3.35 Å", "Si1 and Si2": "2 Si at 2.56 Å, 2 Nb at 2.70 to 2.72 Å and 4 Sc at 2.91 to 2.97 Å", "C1": "2 Nb at 2.13 Å and 4 Sc at 2.32 Å [CNb₂Sc₄ octahedron, angles 86 to 94°]", "C2": "2 Nb at 2.14 and 2.15 Å and 4 Sc (2 at 2.30 and 2 at 2.31 Å) [CNb₂Sc₄ octahedron, angles 85 to 97°]"}, "lowest_mixture_of_other_formulas": [{"formula": "ScSi", "space_group": "Cmcm", "share_of_atoms": 0.5, "formation_energy_eV_per_atom": -0.87, "structure_is_from": "the Materials Project"}, {"formula": "ScNb2C3", "space_group": "Pnma", "share_of_atoms": 0.5, "formation_energy_eV_per_atom": -0.737, "structure_is_from": "Alexandria"}], "energy_above_that_mixture_meV_per_atom": 72}, "structure": {"cell": {"a": 9.787, "b": 5.66, "c": 13.779, "beta": 104.06}, "sites": [["Sc", "8f", 0.116, 0.0757, 0.0979], ["Sc", "8f", 0.2131, 0.0881, 0.4022], ["Nb", "8f", 0.0598, 0.4129, 0.9198], ["Si", "4e", 0, 0.8465, 0.25], ["Si", "8f", 0.1305, 0.4551, 0.2489], ["C", "4c", 0.25, 0.25, 0], ["C", "8f", 0.0805, 0.2585, 0.5002]], "relaxed_in": "r²SCAN", "before_relaxation": {"source": "a calculated one from the Open Quantum Materials Database", "space_group": "C2/c", "cell": {"a": 9.774, "b": 5.654, "c": 13.83, "beta": 103.92}, "sites": [["Sc", "8f", 0.1159, 0.0767, 0.0978], ["Sc", "8f", 0.2136, 0.0872, 0.4022], ["Nb", "8f", 0.0593, 0.4133, 0.919], ["Si", "4e", 0, 0.8509, 0.25], ["Si", "8f", 0.1337, 0.4504, 0.249], ["C", "4c", 0.25, 0.25, 0], ["C", "8f", 0.0811, 0.2569, 0.5002]]}}, "notes_on_the_results": {"notes": ["Through its 3 C, each Sc shares edges with 2 Sc and 1 Nb, and corners with 5 Sc (Sc–C–Sc 89 to 180°) and 4 Nb. Through its 3 C, Nb shares edges with 2 Sc and 1 Nb, and corners with 8 Sc and 1 Nb (Nb–C–Nb 180°). That count leaves out Si.", "No lower state came from starting with parallel or opposed spins."]}, "run_times": {"relaxation_and_ground_state": ["The learned potential PET-MAD, first guess at the structure, which DFT may not use (24 atoms): 10 s on 4 vCPUs (AMD EPYC).", "r²SCAN single point, 13 runs: from 10 s (24 atoms, 90 k-points, light settings) to 30 s (48 atoms, 60 k-points, spin-polarised, light settings) on 16 vCPUs, summing to 4.6 min.", "r²SCAN relaxation (24 atoms, 120 k-points, 6 steps): 14 s on 16 vCPUs (AMD EPYC).", "r²SCAN single point with band energies (24 atoms, 144 k-points, bands at 164 k-points): 49 s on 16 vCPUs (Intel Xeon).", "Together these used 91 vCPU-minutes."]}}